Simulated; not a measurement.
{"formula": "Ti6NiRh", "space_group": "I4/mmm", "property": "plasma frequency and Fermi velocity", "method": {"name": "r²SCAN", "program": "The DFT code and BoltzTraP2 26.3.1", "known_error": "In our tests on 28 metals, its plasma frequencies missed the measured ones by 13% in the median and were mostly too high, most of all in the magnets Fe and FeSn, at 1.7 and 2.6 times the measured."}, "notes": ["BoltzTraP2 interpolated the bands from 2616 irreducible k-points. The sums over the Fermi surface are at 300 K, without spin–orbit coupling. The plasma frequency is Drude's, unscreened. All electrons are taken to have one mean free path λ, which isn't calculated. Correlations that make electrons heavier are left out."], "values": {"plasma_frequency_eV": 3.29, "rms_fermi_velocity_1e5_m_per_s": 2.43, "resistivity_times_mean_free_path_1e-16_ohm_m2": 12.0, "lowest_plasma_frequency_eV": 2.81, "highest_plasma_frequency_eV": 3.5, "resistivity_times_mean_free_path_along_best_axis_1e-16_ohm_m2": 10.8, "resistivity_times_mean_free_path_along_worst_axis_1e-16_ohm_m2": 15.6}, "structure": {"cell": {"a": 4.298, "c": 13.396}, "sites": [["Ti", "4e", 0, 0, 0.2496], ["Ti", "8g", 0, 0.5, 0.1145], ["Ni", "2a", 0, 0, 0], ["Rh", "2b", 0, 0, 0.5]], "relaxed_in": "r²SCAN", "starting_structure": "a calculated one from the Alexandria database"}, "ground_state": {"method": "r²SCAN", "program": "dft", "energy_above_hull_meV_per_atom": 45, "magnetic_order": "none"}, "notes_on_the_results": {"notes": ["The plasma frequency is 3.50 eV in the ab plane and 2.81 along c, with a root mean square of 3.29. On their own k-mesh, these sums have 1.08 states per eV and atom at the Fermi level.", "The resistivity times λ is 10.8 × 10⁻¹⁶ Ω m² in the ab plane and 15.6 along c, with a harmonic mean of 12.0."]}, "run_times": {"this_property": ["r²SCAN single point with band energies, 2 runs (8 atoms, 400 k-points): 12 s (bands at 65 k-points) and 19 s (bands at 161 k-points) on 4 vCPUs (AMD EPYC).", "r²SCAN single point with band energies, 8 runs (8 atoms, 400 k-points): from 9 s (bands at 320 k-points) to 23 s (bands at 1,066 k-points) on 16 vCPUs (AMD EPYC), summing to 2.1 min.", "BoltzTraP2, band interpolation and Boltzmann transport, 5 runs (8 atoms, 8 bands): from 3 s (65 irreducible k-points) to 63 s (2,616 irreducible k-points) on 4 vCPUs (AMD EPYC), summing to 88 s.", "Together these used 42 vCPU-minutes."]}}